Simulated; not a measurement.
{"material": "amorphous Sb₃₉Se₆₁", "family": "infrared chalcogenide glasses", "design": {"base": "Se", "second": "Sb", "second_percent": 39, "third": null, "third_percent": 0, "fourth": null, "fourth_percent": 0}, "nominal_atomic_percent": {"Sb": 39.0, "Se": 61.0}, "method": "One cell of this glass, which learned potentials quenched from the melt and DFT then relaxed. One cell's values scatter about the glass's. The melts were cooled under a load, which was chosen to bring six trial glasses near their measured densities. So fast a quench leaves more disorder than a real glass has, and the composition may really crystallise or unmix. VASP then calculated the cells in r²SCAN+rVV10 at one k-point, without spin. A learned potential proposes how the ions follow a strain or a field, and directions in which it slides are pinned. That can leave one cell's modulus a fifth too high. The moduli are Voigt's averages, an upper bound. Neighbours are counted within 0.4 Å of the sum of their covalent radii but not across four-membered rings, and their means are over the atoms. The mean bond length averages each kind of bond's median. The formation energy is from the elements' crystals and molecules, with no correction. The electrons' responses are plain r²SCAN's. The spectrum is of independent electrons on a finer mesh, with the empty bands raised by HSE06's shift. Tauc's line is fitted where α is 100,000 to 400,000 per cm. The index is at 1550 nm, from that spectrum alone. The index leaves out the defects' absorption, below the Tauc gap or under 0.25 eV in r²SCAN. A nearly gapless cell's index can be a fifth from the others'.", "check_against_measurements": {"summary": "Against measurements on chalcogenide films and glasses, this method's mean error, and its root-mean-square error in a change, were: density 3% low and 4% (32 cases, and 1 with no value); Young's modulus 14% low and 20% (32 cases); index 7% high and 11% (18 cases); dielectric constant κ 4% high and 24% (8 cases, and 2 with no value); Tauc gap 22% low and 29% (27 cases). Over amorphous materials of all sorts, they were 1% high and 2% for 50 bond lengths, and 1% high and 13% for 53 coordination numbers. Between like materials the Tauc gap did no better than predicting no change. There were too few cases to judge dielectric constant κ. No formation energy or thermal conductivity was compared.", "properties": {"density": {"bar": "met", "least_change_taken_as_resolved": "10%"}, "Young's modulus": {"bar": "missed, with an error in a change of 20%, against a bar of 13% and 44% for predicting no change", "least_change_taken_as_resolved": "22%"}, "refractive index": {"bar": "missed, with an error in a change of 11%, against a bar of 3.5% and 22% for predicting no change", "least_change_taken_as_resolved": "13%"}, "mean bond length": {"bar": "missed, with an error in a change of 2.7% among films, against a bar of 2% and 22% for predicting no change", "least_change_taken_as_resolved": "4%"}, "mean coordination number": {"bar": "missed, with an error in a change of 13% (15% among films), against a bar of 10% and 69% for predicting no change", "least_change_taken_as_resolved": "17%"}}, "failed": {"Tauc gap, between like materials": "an error in a change of 29%, against a bar of 9% and 24% for predicting no change"}}, "atoms_in_the_cell": {"Sb": 38, "Se": 60}, "density_g_per_cm3": 5.213, "youngs_modulus_gpa": 21.128, "mean_bond_length_angstrom": 2.644, "formation_energy_ev_per_atom": -0.184, "bulk_modulus_gpa": 16.177, "shear_modulus_gpa": 8.238, "failures": ["It gave no response to a field. Its gap in r²SCAN is under 0.25 eV, which is too narrow for a finite field."], "structure_from_the_learned_potential": {"cubic_cell_side_angstrom": 14.319, "positions_angstrom": {"Sb": [[6.79, 1.243, 7.247], [0.046, 8.266, 12.092], [11.565, 4.785, 8.095], [1.938, 13.009, 6.754], [6.861, 10.782, 8.76], [8.774, 6.217, 1.645], [11.578, 9.677, 0.317], [3.663, 13.348, 0.311], [6.734, 6.958, 6.819], [5.689, 13.125, 4.049], [13.943, 1.402, 9.306], [5.293, 9.161, 3.867], [1.105, 5.379, 14.204], [6.234, 13.273, 12.0], [1.049, 9.956, 4.764], [10.144, 12.885, 12.889], [1.234, 1.478, 12.852], [12.057, 9.223, 7.009], [14.181, 4.956, 5.681], [12.442, 13.067, 5.835], [9.521, 2.021, 10.189], [6.167, 3.383, 3.251], [7.716, 7.614, 11.255], [3.447, 6.616, 10.9], [3.644, 10.289, 11.217], [2.32, 2.329, 2.341], [0.236, 12.048, 10.426], [13.022, 2.29, 1.404], [3.324, 2.738, 7.521], [1.231, 9.914, 0.983], [12.078, 7.284, 3.723], [10.819, 9.007, 10.666], [6.462, 4.217, 9.724], [10.499, 12.342, 8.968], [5.13, 5.74, 0.387], [9.353, 14.259, 2.007], [3.228, 8.153, 7.385], [10.166, 3.158, 4.37]], "Se": [[0.241, 0.261, 5.587], [0.687, 7.947, 6.394], [7.103, 3.264, 0.719], [12.542, 10.585, 12.296], [2.995, 3.031, 14.182], [13.613, 11.521, 7.61], [12.269, 3.041, 6.199], [10.864, 6.837, 5.967], [1.55, 2.705, 10.564], [9.398, 11.159, 0.352], [11.4, 4.731, 2.73], [6.709, 7.732, 0.953], [7.772, 5.372, 3.949], [11.293, 0.85, 3.656], [3.079, 5.653, 8.531], [13.325, 7.1, 14.268], [9.924, 7.667, 12.716], [5.608, 1.763, 9.633], [8.085, 13.272, 9.163], [11.543, 14.116, 0.365], [12.433, 9.946, 4.54], [6.823, 11.17, 2.858], [4.461, 6.704, 5.503], [0.35, 4.068, 2.557], [4.616, 12.0, 9.472], [0.584, 0.456, 1.56], [8.311, 3.882, 11.536], [11.877, 3.2, 10.277], [9.871, 10.775, 7.01], [9.904, 8.355, 2.655], [12.806, 7.463, 10.185], [1.044, 5.735, 11.544], [3.844, 0.452, 6.223], [9.194, 2.561, 1.545], [9.183, 7.241, 9.165], [7.791, 0.23, 4.572], [1.746, 9.44, 9.651], [2.032, 3.615, 5.38], [5.57, 3.47, 6.352], [14.152, 5.106, 8.263], [1.969, 11.879, 12.45], [1.415, 8.192, 2.954], [3.823, 10.417, 5.656], [5.209, 0.352, 1.992], [4.582, 0.794, 12.655], [13.182, 14.227, 11.303], [8.775, 2.978, 7.846], [13.342, 11.193, 1.608], [8.173, 0.181, 13.377], [3.182, 7.325, 14.197], [5.645, 8.176, 8.95], [4.781, 4.563, 11.728], [5.425, 11.609, 13.841], [4.156, 4.964, 2.732], [7.393, 9.014, 5.409], [2.729, 11.542, 2.29], [11.195, 0.161, 7.648], [13.611, 3.221, 13.297], [7.725, 10.289, 11.181], [1.844, 13.854, 9.238]]}}, "structure_relaxed_by_dft": {"cubic_cell_side_angstrom": 14.395, "positions_angstrom": {"Sb": [[6.73, 1.229, 7.283], [0.086, 8.368, 12.111], [11.547, 4.802, 8.104], [1.923, 13.177, 6.598], [7.079, 10.813, 8.915], [8.798, 6.272, 1.635], [11.674, 9.72, 0.399], [3.648, 13.292, 0.355], [6.845, 6.965, 6.868], [5.6, 13.196, 4.088], [13.975, 1.505, 9.324], [5.327, 9.195, 3.984], [1.198, 5.436, 14.207], [6.225, 13.34, 12.126], [0.948, 9.951, 4.811], [10.134, 12.874, 13.061], [1.121, 1.501, 12.926], [12.089, 9.239, 7.055], [14.241, 5.019, 5.71], [12.518, 13.201, 5.825], [9.57, 1.967, 10.243], [6.195, 3.488, 3.262], [7.806, 7.6, 11.394], [3.511, 6.676, 10.97], [3.758, 10.4, 11.118], [2.395, 2.393, 2.313], [0.258, 12.196, 10.286], [13.172, 2.354, 1.513], [3.29, 2.812, 7.539], [1.265, 9.955, 1.006], [12.139, 7.172, 3.726], [10.893, 9.182, 10.874], [6.497, 4.125, 9.817], [10.689, 12.36, 9.003], [5.211, 5.816, 0.391], [9.367, 14.29, 2.062], [3.327, 8.157, 7.429], [10.136, 3.146, 4.35]], "Se": [[0.172, 0.408, 5.584], [0.811, 7.936, 6.458], [7.096, 3.303, 0.755], [12.617, 10.66, 12.451], [3.008, 3.032, 14.2], [13.797, 11.549, 7.452], [12.245, 3.109, 6.183], [10.903, 6.858, 6.004], [1.5, 2.726, 10.658], [9.459, 11.143, 0.49], [11.414, 4.703, 2.688], [6.736, 7.843, 1.036], [7.83, 5.441, 3.975], [11.28, 0.834, 3.715], [2.968, 5.749, 8.597], [13.578, 7.277, 14.371], [10.014, 7.661, 12.807], [5.581, 1.677, 9.74], [8.274, 13.225, 9.315], [11.527, 14.156, 0.428], [12.558, 9.853, 4.569], [6.836, 11.241, 2.999], [4.521, 6.71, 5.569], [0.424, 4.153, 2.548], [4.827, 12.117, 9.45], [0.676, 0.493, 1.57], [8.376, 3.812, 11.619], [11.925, 3.174, 10.313], [10.016, 10.889, 6.962], [10.008, 8.349, 2.687], [12.844, 7.611, 10.249], [1.068, 5.846, 11.552], [3.809, 0.593, 6.159], [9.206, 2.512, 1.553], [9.094, 7.442, 9.185], [7.646, 0.299, 4.588], [1.966, 9.548, 9.375], [2.085, 3.806, 5.408], [5.598, 3.515, 6.495], [14.135, 5.098, 8.291], [1.992, 11.913, 12.329], [1.474, 8.237, 2.962], [3.827, 10.363, 5.911], [5.196, 0.274, 1.941], [4.496, 0.739, 12.664], [13.273, 14.267, 11.276], [8.744, 2.936, 7.938], [13.468, 11.248, 1.661], [8.144, 0.077, 13.573], [3.227, 7.366, 14.223], [5.624, 8.211, 8.908], [4.748, 4.572, 11.774], [5.378, 11.573, 13.842], [4.185, 5.091, 2.717], [7.432, 9.082, 5.508], [2.826, 11.586, 2.325], [11.352, 0.15, 7.753], [13.611, 3.254, 13.444], [7.643, 10.254, 11.419], [1.863, 13.935, 9.109]]}}, "run_times": ["melt and quench on a learned NEP in LAMMPS, and an anneal on PET-MAD-S 1.6, 6 runs (98 to 102 atoms): 840 to 1,170 s each on 4 vCPUs (AMD EPYC).", "r²SCAN+rVV10 relaxation in VASP, 5 runs (98 to 102 atoms): 465 to 1,906 s each on 16 vCPUs (AMD EPYC).", "r²SCAN response to a field in VASP, 2 runs (98 to 102 atoms): 1,559 to 2,605 s each on 16 vCPUs (AMD EPYC, Intel Xeon).", "r²SCAN+rVV10 force constants in VASP, 2 runs (98 to 102 atoms): 372 to 400 s each on 16 vCPUs (AMD EPYC, Intel Xeon).", "r²SCAN+rVV10 elastic constants in VASP, 5 runs (98 to 102 atoms): 794 to 1,509 s each on 16 vCPUs (AMD EPYC).", "HSE06 levels in VASP, 4 runs (98 to 102 atoms): 148 to 267 s each on 16 vCPUs (AMD EPYC).", "r²SCAN optical spectrum in VASP, 4 runs (98 to 102 atoms): 408 to 550 s each on 16 vCPUs (AMD EPYC).", "r²SCAN response to a field in VASP, with no result, 2 runs: 113 to 163 s each on 16 vCPUs (AMD EPYC)."]}